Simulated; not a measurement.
{"fragment": "Al", "formula": "Al", "covered_by": "I*, 3 in the cell, or 3.2 a nm²", "face": "NiAl(110)", "about": "Part of a network of reactions for the thermal atomic layer deposition of NiAl on itself. The slab was cut from the crystal at rev-vdW-DF2's lattice (a = 2.881 Å), and is 6.2 Å thick, with its lowest 50% of atoms held and Al and Ni outermost. In rev-vdW-DF2 it had the lowest surface energy of 8 endings of 5 low-index faces that aren't polar, each in its smallest cell, at chemical potentials midway between those of the film's equilibria with its two neighbouring solids. In rev-vdW-DF2's tests of this slab with Cl, CO and an adatom, a finer k-mesh than the energies' moved an energy of adsorption by up to 0.02 eV (1.2%), a wider cell (where the site was the same) by 0.01 eV (1.1%), and more held layers by 0.04 eV (2.9%), where the percentages are of those energies' mean size.", "method": "Plane-wave PAW DFT in our DFT code. rev-vdW-DF2 made the structures and vibrations, from starts that learned potentials proposed, and r²SCAN+rVV10, optB88-vdW and RPBE are single points on those structures. optB88-vdW is close kin to rev-vdW-DF2, so their agreement shows little. RPBE has no dispersion, so it binds large fragments too weakly, to the slab and to each other. A star marks what is adsorbed. Energies are electronic, with no zero-point energy unless they say so. PET-MAD ran with D3 dispersion. The slab is Al32Ni32, with its lowest 32 atoms held, in a cell of 0.94 nm² by 22.5 Å, with a dipole correction. Its k-mesh is 2×2 shifted for structures and 3×3 for energies, which are extrapolated from a Gaussian smearing of 0.2 eV. Each energy had a search for lower electronic states. rev-vdW-DF2's also tested for a magnet, and the other methods have spin only where it found one. In a bond or a structure the slab's atoms are marked (s) and the layer's (l), and z is from the slab's highest atom under the layer alone. Atoms count as bonded within 1.22 times the sum of their covalent radii plus 0.1 Å, and hollows of different stacking aren't told apart. Wavenumbers are with the slab held still, so by the reduced mass the stretch of a bond to one of its atoms is too low, by up to about half where that atom is much the lighter. The layer is held still too, so the stretch of a heavy atom's bond to one of its light atoms can be several times too low. The layer's copies are spectators, and whatever the equation names is added to them. Every structure has that same count, which stay whole on the slab but are arranged anew, and its energy is taken against the layer alone, as its own search arranged it, which needn't be the lowest way. What is added can squeeze the spectators into the rest of a small cell, which can cost more than on a wide face at this coverage. Only a metal atom that is added, bare or in a complex, may bond to spectators, and not if one of its ligands is their like. Any other bond to one counts as another species, and so as another step. Whether such a layer would form, or last at a process's temperature, isn't tested here.", "the_layer_alone_in_rev-vdW-DF2": {"copies_by_their_bonds": {"I to 2 Al and 2 Ni": 3}}, "known_errors": ["Against 9 binding energies of H, O and small molecules on Ru, Rh and Ir, derived from measurements, the mean absolute error was 0.33 eV (29% of the mean size) in rev-vdW-DF2, 0.49 (43%) in r²SCAN+rVV10, 0.33 (29%) in optB88-vdW and 0.29 (25%) in RPBE. In rev-vdW-DF2, all of them were too strong. RPBE's error is mostly that of NH₃ and two alkanes, which it binds too weakly or not at all. In rev-vdW-DF2, 7 differences between them of over 0.2 eV (0.61 on average) were 25% off, and 100% had the right sign. So rev-vdW-DF2 missed our pass mark (0.2 eV and 25%, with differences under 50% off and 85% right in sign). Trends between faces are barely tested. No measured case had a halogen, a precursor or a large ligand, or was on Mo or a compound.", "That check is of clean faces. Among spectators only two values were checked, water's binding among O on Ru and CO's barrier to burning among O on Rh (with 0.44 of a layer, against the measured 0.5), and the mean absolute error was 0.18 eV (20% of the mean size) in rev-vdW-DF2, 0.33 (37%) in r²SCAN+rVV10, 0.18 (21%) in optB88-vdW and 0.27 (30%) in RPBE. These are too few for a pass.", "A lower arrangement may exist. A fragment that is no step's reactant has seldom had such a start.", "Of 161 random states and tops on covered faces, a search twice as long from another seed found one lower by over 0.1 eV for 29 (18%), by 1.12 eV at most, and only a higher one for 25. It found one for 1 of the 2 that had none.", "In 14 random cases with no spin in the narrower cells, VASP's r²SCAN+rVV10 gave the saddles' heights over their two ends within 0.008 eV of this program's on average (1.0% of their mean size), and 0.04 eV at worst."], "search": "The learned potential PET-MAD relaxed 72 starts, and then 32 changes to the lowest. Some were set aside, as a spectator rose out of contact with the slab (2 starts). Another learned potential relaxed the lowest again. DFT relaxed 3 of the proposed structures.", "reaction": "Al(solid) → Al*", "its_energy_eV": {"covered": {"rev-vdW-DF2": 0.11, "r²SCAN+rVV10": 0.21, "optB88-vdW": 0.05, "RPBE": 0.32, "range": "0.27 eV, 157% of their mean size (0.16 eV without RPBE)", "signs": "agree"}, "clean": {"rev-vdW-DF2": 0.18, "r²SCAN+rVV10": 0.28, "optB88-vdW": 0.12, "RPBE": 0.33}}, "rise_from_the_clean_face_eV": {"rev-vdW-DF2": -0.07, "r²SCAN+rVV10": -0.06, "optB88-vdW": -0.07, "RPBE": -0.01, "range": "0.06 eV, of values near zero (0.01 eV without RPBE)", "signs": "too near zero to tell"}, "in_rev-vdW-DF2": {"bonded": "Al to 2 Al and 2 Ni", "bonded_on_the_clean_face": "Al to 2 Al and 2 Ni", "bonds_to_the_slab_Å": {"Al1–Ni(s)": [2.37, 2.37], "Al1–Al(s)": [2.84, 2.84]}, "bader_charge_e": 0.7, "work_function_eV": {"the_layer_alone": 4.39, "with_it": 4.3}, "wavenumbers_cm-1": "126 147 236", "to_the_nearest_spectators_Å": ["Al1–I(l) 4.96", "Al1–I(l) 4.96", "Al1–I(l) 5.77"], "structure_Å": "Al1 0.00 0.00 1.84; Al(s) 1.72 -1.22 -0.07; Al(s) -1.71 1.21 -0.07; Ni(s) -0.80 -1.15 -0.07; Ni(s) 0.81 1.14 -0.07; I(l) -1.62 4.68 2.13; I(l) -4.95 -0.04 2.13; I(l) -3.42 -4.64 2.11"}, "run_times": ["a search for a fragment's layers with the learned potential PET-MAD (74 atoms): 964 s on 16 vCPUs (AMD EPYC).", "anneals by molecular dynamics, and relaxations with a learned potential, and not DFT (67 atoms): 43 s on one shared H100.", "relaxations with a learned potential, and not DFT, 2 runs (67 to 68 atoms): 1 to 2 s each on one shared H100.", "rev-vdW-DF2 relaxation of a slab in our DFT code, 7 runs (67 to 68 atoms): 30 to 70 s each on 16 vCPUs (AMD EPYC, Intel Xeon).", "rev-vdW-DF2 single point on a slab in our DFT code, with a search for lower electronic states, 3 runs (67 to 68 atoms): 24 to 413 s each on 16 vCPUs (AMD EPYC, Intel Xeon).", "a search for a fragment's poses with the learned potential PET-MAD (65 atoms): 40 s on 16 vCPUs (AMD EPYC).", "a search for a fragment's poses among spectators with the learned potential PET-MAD (68 atoms): 169 s on 16 vCPUs (AMD EPYC).", "r²SCAN+rVV10 single point on a slab in our DFT code, with a search for lower electronic states, 2 runs (67 to 68 atoms): 112 to 126 s each on 16 vCPUs (AMD EPYC).", "optB88-vdW single point on a slab in our DFT code, with a search for lower electronic states, 2 runs (67 to 68 atoms): 33 to 41 s each on 16 vCPUs (AMD EPYC).", "RPBE single point on a slab in our DFT code, with a search for lower electronic states, 2 runs (67 to 68 atoms): 35 to 60 s each on 16 vCPUs (AMD EPYC, Intel Xeon).", "rev-vdW-DF2 force constants of an adsorbate by finite differences in our DFT code (68 atoms): 100 s on 16 vCPUs (Intel Xeon)."]}